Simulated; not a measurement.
{"formula": "ScZr4Pt5Sn5", "space_group": "R3m", "property": "optical response and colour of a metal", "method": {"name": "r²SCAN", "program": "dft", "known_error": "In our tests on 21 metals, its reflectance near 633 nm missed the measured one by 4 percentage points in the median, but by 19 to 28 in copper, TiN and AuAl₂, and in an earlier test by 38 in VN."}, "notes": ["The spectrum is that of independent particles, without local fields or spin–orbit coupling. The free electrons' damping isn't calculated, but taken as 0.1 eV. The transitions between bands are smeared by 0.1 eV, and their lifetimes, which would smooth peaks and dips, are left out.", "A reflectance is a flat surface's at normal incidence, and the colour is that of its mirror reflection in daylight. They and ε are means over polarisations. The film is free-standing and has that mean ε, and the sunlight is AM1.5G. The sphere is far smaller than the wavelength, and a value for a range is a mean over photon energy.", "The lowest plasmon is taken as the first energy at which ε₁ rises through zero with an ε₂ under 2, or under 5 if that zero is sharp. The strongest peak of energy loss can lie far higher. Over 8 eV ε₁ often grazes zero, so the plasmon can be many eV wide, and another zero could have counted. Its energy hasn't been tested against measurement."], "structure": {"cell": {"a": 4.509, "c": 55.308}, "sites": [["Sc", "3a", 0, 0, 0], ["Zr", "3a", 0, 0, 0.1993], ["Zr", "3a", 0, 0, 0.3992], ["Zr", "3a", 0, 0, 0.5991], ["Zr", "3a", 0, 0, 0.7993], ["Pt", "3a", 0, 0, 0.05], ["Pt", "3a", 0, 0, 0.2493], ["Pt", "3a", 0, 0, 0.4496], ["Pt", "3a", 0, 0, 0.6487], ["Pt", "3a", 0, 0, 0.8493], ["Sn", "3a", 0, 0, 0.0996], ["Sn", "3a", 0, 0, 0.2995], ["Sn", "3a", 0, 0, 0.4994], ["Sn", "3a", 0, 0, 0.699], ["Sn", "3a", 0, 0, 0.8993]], "relaxed_in": "r²SCAN", "starting_structure": "a guess, made by putting other elements into another crystal's structure, and relaxing or resizing it with learned potentials"}, "values": {"unscreened_plasma_energy_of_free_electrons_eV": 1.4, "least_unscreened_plasma_energy_over_polarisations_eV": 0.98, "polarisation_of_plasmon_and_onset": "across c", "lowest_plasmon_eV": 14.08, "interband_onset_eV": null, "reflectance_percent": {"450 nm": 55, "550 nm": 50, "633 nm": 44, "650 nm": 43}, "permittivity_at_633_nm": {"ε1": 25, "ε2": 2.5}, "interband_ε2": {"0.5 eV": 15, "0.75 eV": 3.9, "1 eV": 2.5, "1.25 eV": 1.7, "1.5 eV": 1.2, "2 eV": 3.5, "3 eV": 26, "5 eV": 9.0}, "colour_CIELAB": {"L*": 76, "a*": -2, "b*": -6, "C*": 6}, "sunlight_absorbed_by_an_opaque_piece_percent": 59, "daylight_through_a_10_nm_film_percent": 22, "width_of_hyperbolic_range_eV": 0.0, "absorption_of_a_small_sphere_in_water_um2_per_um3": {"400 to 700 nm": 4.9, "700 to 1350 nm": 0.78}, "mean_interband_ε2_from_800_to_2500_nm": 3.7}, "ground_state": {"method": "r²SCAN", "program": "dft", "energy_above_hull_meV_per_atom": 5, "magnetic_order": "none"}, "notes_on_the_results": {"notes": ["The free electrons' plasma energy is 1.40 eV (1.6 across c and 1.0 along c). The plasmon is given for light polarised across c, where the crystal conducts best. That polarisation's ε₁ first rises through zero at 0.62 eV, but with an ε₂ of 6.1 that is too damped to count as a plasmon. The lowest zero that is sharp, or has little loss, is the plasmon at 14.08 eV.", "Up to 8 eV, the mean ε₂ of the transitions between bands has local peaks of 29 at 2.8 eV and 14 at 5.9 eV. For light polarised across c, the ε₂ of the transitions between bands is already over 1 at 0.3 eV, the lowest energy that is looked at, so no onset is given. A clear window, in which it stays under 1 just above the plasmon, is looked for only where the plasmon lies under 5 eV.", "Between 0.5 and 5 eV, a small sphere of it in water absorbs with its most prominent peak at 4.81 eV, where its cross-section for each volume is 51 μm² per μm³ and ε is −0.51 + 8.9i for the polarisation that absorbs most. The sphere's plasmon needs ε₁ near −3.5 and a small ε₂.", "From 0.3 eV, the lowest energy that is looked at, to 0.61 eV, ε₁ is negative for one polarisation and positive for another. But to count as hyperbolic it has to be larger in size than ε₂ in both, and no such range is 0.05 eV wide. Within that stretch it comes nearest at 0.36 eV, where ε is −16 + 29i across c and 13 + 26i along c.", "The remaining notes are on the crystal's structure and ground state.", "The ground state's Fermi level lies about 0.5 eV below a gap of about 0.7 eV, with 1 hole between them for every 15 atoms."]}, "run_times": {"this_property": ["r²SCAN single point with independent-particle optics (15 atoms, 200 k-points, 252 bands, k·p interpolation between the k-points): 4.1 min on 4 vCPUs (AMD EPYC)."]}}